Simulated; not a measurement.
{"material": "amorphous Sn₇₉Si₂₁ oxide", "family": "amorphous oxide semiconductors", "design": {"base": "Sn", "second": "Si", "second_percent": 21, "third": null, "third_percent": 0, "fourth": null, "fourth_percent": 0}, "nominal_atomic_percent": {"O": 66.67, "Si": 7.0, "Sn": 26.33}, "method": "One cell of this glass, which learned potentials quenched from the melt and DFT then relaxed. One cell's values scatter about the glass's. Springs kept the hot anions from pairing. So fast a quench leaves more disorder than a real glass has, and the composition may really crystallise or unmix. VASP then calculated the cells in r²SCAN+rVV10 at one k-point, without spin. A cell counts as relaxed if no force is over 0.15 eV/Å. A learned potential proposes how the ions follow a strain or a field, and directions in which it slides are pinned. That can leave one cell's modulus a fifth too high. The moduli are Voigt's averages, an upper bound. Neighbours are counted within 1.32 times the cation's usual distance to its three nearest anions, and their means are over the cations. The mean bond length averages each kind of bond's median. The formation energy is from the elements' crystals and molecules, whose runs had their own cutoff and k-meshes, with no correction. The electrons' responses are plain r²SCAN's. ε∞ is from our DFT code, by perturbation theory on a 3×3×3 mesh, with the cells as VASP had relaxed them. The ions' part of κ is VASP's, with Born charges from a finite field at one k-point. The spectrum is VASP's, of independent electrons on a 3×3×3 mesh, with the empty bands raised by HSE06's shift. Tauc's line is fitted where α is 30,000 to 200,000 per cm, and no gap is given where it ends well below the cells' lowest transitions. The index is at 633 nm, from our DFT code's ε∞, with that spectrum's dispersion.", "check_against_measurements": {"summary": "Against measurements on dense films and bulk glasses of oxides and oxynitrides, this method's mean error, and its root-mean-square error in a change, were: density 1% low and 5% (45 cases); Young's modulus 18% low and 21% (29 cases); index 1% high and 3% (34 cases); dielectric constant κ 3% low and 37% (76 cases); Tauc gap 13% low and 23% (31 cases, and 1 with no value). Over amorphous materials of all sorts, they were 1% high and 2% for 50 bond lengths, and 1% high and 13% for 53 coordination numbers. No formation energy or thermal conductivity was compared. Those cases had ε∞ from VASP's finite field at one k-point, so the index and κ with our DFT code's ε∞ haven't been compared with measurements.", "properties": {"density": {"bar": "met", "least_change_taken_as_resolved": "12%"}, "Young's modulus": {"bar": "missed, with an error in a change of 21% (23% among films), against a bar of 11% and 64% for predicting no change", "least_change_taken_as_resolved": "26%"}, "refractive index": {"bar": "missed, with an error in a change of 4.1% among films, against a bar of 3.5% and 19% for predicting no change", "least_change_taken_as_resolved": "7%"}, "dielectric constant κ": {"bar": "missed, with an error in a change of 37% (45% among films), against a bar of 15% and 90% for predicting no change", "least_change_taken_as_resolved": "57%"}, "mean bond length": {"bar": "missed, with an error in a change of 2.7% among films, against a bar of 2% and 22% for predicting no change", "least_change_taken_as_resolved": "4%"}, "mean coordination number": {"bar": "missed, with an error in a change of 13% (15% among films), against a bar of 10% and 69% for predicting no change", "least_change_taken_as_resolved": "17%"}}}, "atoms_in_the_cell": {"O": 66, "Si": 7, "Sn": 26}, "density_g_per_cm3": 5.794, "youngs_modulus_gpa": 125.288, "mean_coordination": 5.515, "mean_bond_length_angstrom": 2.002, "formation_energy_ev_per_atom": -1.968, "static_dielectric_constant": 13.854, "refractive_index": 1.999, "bulk_modulus_gpa": 113.349, "shear_modulus_gpa": 47.61, "electronic_dielectric_constant": 3.845, "hse06_gap_between_levels_at_gamma_ev": 2.778, "failures": [], "structure_from_the_learned_potential": {"cubic_cell_side_angstrom": 10.792, "positions_angstrom": {"O": [[8.122, 3.078, 2.961], [1.407, 9.471, 5.607], [10.268, 0.783, 4.163], [8.8, 9.541, 5.818], [8.67, 3.135, 8.646], [6.479, 4.94, 7.215], [2.876, 8.703, 3.156], [1.93, 0.781, 3.124], [7.381, 8.012, 0.568], [6.477, 7.318, 5.724], [3.336, 7.35, 6.861], [10.278, 7.553, 1.283], [2.571, 0.992, 8.667], [9.295, 6.854, 5.189], [9.313, 5.365, 7.293], [4.193, 8.667, 5.06], [4.417, 10.396, 2.084], [0.819, 6.766, 6.583], [0.67, 7.546, 3.667], [4.148, 2.443, 6.336], [2.048, 8.84, 0.164], [4.207, 0.304, 4.294], [4.123, 10.553, 7.054], [1.957, 6.272, 1.675], [4.638, 7.782, 0.684], [2.835, 1.075, 0.604], [7.141, 1.941, 6.131], [8.628, 5.06, 10.647], [7.479, 10.438, 1.318], [4.985, 10.538, 10.28], [1.216, 1.549, 6.359], [5.642, 2.331, 3.365], [2.202, 3.707, 1.438], [9.142, 9.882, 9.924], [3.173, 6.361, 9.691], [5.077, 2.324, 9.151], [5.797, 8.817, 3.172], [3.249, 3.338, 3.66], [0.065, 3.991, 0.04], [9.164, 0.456, 7.623], [8.512, 2.147, 0.617], [2.397, 3.507, 9.823], [1.758, 9.326, 8.466], [7.598, 4.818, 4.983], [0.674, 6.104, 9.404], [7.097, 0.793, 9.399], [0.034, 2.081, 1.924], [5.197, 5.071, 4.839], [3.231, 4.594, 7.404], [8.579, 8.456, 3.042], [6.669, 8.651, 8.221], [7.551, 0.329, 3.951], [9.661, 7.835, 7.814], [0.517, 3.622, 7.816], [1.233, 3.89, 5.225], [5.708, 4.942, 1.621], [0.001, 10.137, 1.935], [2.703, 5.867, 4.43], [6.302, 10.004, 5.943], [5.811, 6.206, 9.752], [9.638, 2.739, 5.927], [10.52, 4.873, 2.845], [4.226, 8.459, 8.979], [8.11, 5.639, 2.359], [0.144, 1.238, 9.821], [5.748, 1.79, 0.868]], "Si": [[9.955, 6.775, 6.638], [4.273, 9.514, 3.602], [0.355, 0.732, 2.85], [5.744, 1.245, 10.118], [0.462, 2.971, 6.346], [6.416, 5.703, 5.79], [4.573, 7.203, 9.965]], "Sn": [[7.232, 1.427, 2.216], [3.718, 1.546, 2.596], [7.352, 9.022, 4.499], [8.452, 9.373, 7.964], [9.648, 6.742, 3.219], [1.266, 2.245, 0.246], [5.355, 0.956, 5.807], [1.942, 5.21, 0.005], [1.355, 8.295, 1.891], [9.081, 9.157, 1.034], [1.714, 4.674, 3.132], [2.074, 10.687, 6.951], [5.819, 9.304, 1.073], [3.421, 2.83, 8.284], [1.908, 7.299, 8.266], [6.469, 4.27, 3.302], [8.999, 1.248, 9.576], [7.006, 6.027, 0.552], [8.007, 3.685, 6.811], [8.877, 0.784, 5.54], [2.267, 7.773, 5.045], [10.031, 4.622, 9.053], [9.348, 3.815, 1.487], [5.046, 8.669, 7.002], [3.393, 4.223, 5.491], [2.972, 10.252, 9.99]]}}, "structure_relaxed_by_dft": {"cubic_cell_side_angstrom": 10.754, "positions_angstrom": {"O": [[8.1, 3.096, 2.928], [1.384, 9.435, 5.601], [10.231, 0.782, 4.134], [8.779, 9.504, 5.803], [8.628, 3.133, 8.648], [6.415, 4.911, 7.217], [2.852, 8.67, 3.141], [1.947, 0.791, 3.102], [7.363, 7.973, 0.546], [6.457, 7.294, 5.719], [3.324, 7.317, 6.842], [10.232, 7.509, 1.26], [2.577, 1.005, 8.637], [9.221, 6.849, 5.174], [9.239, 5.364, 7.283], [4.168, 8.627, 5.042], [4.397, 10.337, 2.058], [0.803, 6.73, 6.553], [0.651, 7.498, 3.66], [4.155, 2.456, 6.301], [2.068, 8.788, 0.163], [4.212, 0.296, 4.257], [4.111, 10.522, 7.02], [1.943, 6.245, 1.666], [4.648, 7.701, 0.705], [2.857, 1.066, 0.592], [7.117, 1.918, 6.141], [8.605, 5.026, 10.693], [7.449, 10.401, 1.316], [4.984, 10.5, 10.231], [1.211, 1.568, 6.329], [5.64, 2.331, 3.392], [2.198, 3.689, 1.434], [9.117, 9.84, 9.886], [3.167, 6.318, 9.651], [5.074, 2.362, 9.139], [5.786, 8.772, 3.161], [3.247, 3.329, 3.635], [0.079, 3.953, 0.012], [9.162, 0.455, 7.592], [8.491, 2.087, 0.619], [2.416, 3.507, 9.775], [1.738, 9.298, 8.433], [7.571, 4.773, 5.005], [0.653, 6.107, 9.398], [7.076, 0.798, 9.349], [0.051, 2.078, 1.903], [5.18, 5.085, 4.804], [3.202, 4.606, 7.361], [8.584, 8.479, 3.028], [6.642, 8.618, 8.206], [7.531, 0.336, 3.946], [9.638, 7.812, 7.809], [0.498, 3.646, 7.79], [1.207, 3.898, 5.179], [5.665, 4.829, 1.569], [0.021, 10.101, 1.908], [2.697, 5.859, 4.393], [6.28, 9.966, 5.918], [5.809, 6.167, 9.702], [9.59, 2.744, 5.908], [10.448, 4.86, 2.803], [4.212, 8.431, 8.96], [7.931, 5.744, 2.46], [0.166, 1.205, 9.784], [5.711, 1.776, 0.889]], "Si": [[9.902, 6.758, 6.615], [4.258, 9.464, 3.581], [0.373, 0.724, 2.832], [5.729, 1.252, 10.083], [0.448, 2.989, 6.32], [6.388, 5.68, 5.793], [4.565, 7.158, 9.929]], "Sn": [[7.204, 1.421, 2.228], [3.735, 1.546, 2.562], [7.336, 8.976, 4.489], [8.422, 9.34, 7.943], [9.582, 6.724, 3.204], [1.303, 2.227, 0.213], [5.347, 0.961, 5.758], [1.937, 5.188, 0.003], [1.336, 8.255, 1.88], [9.045, 9.124, 1.027], [1.689, 4.657, 3.121], [2.063, 10.667, 6.925], [5.805, 9.256, 1.061], [3.434, 2.84, 8.236], [1.888, 7.274, 8.237], [6.455, 4.291, 3.287], [8.984, 1.231, 9.537], [6.954, 5.992, 0.574], [7.953, 3.662, 6.814], [8.859, 0.784, 5.527], [2.244, 7.741, 5.028], [9.975, 4.634, 9.035], [9.37, 3.717, 1.468], [5.031, 8.638, 6.974], [3.389, 4.227, 5.453], [2.981, 10.204, 9.942]]}}, "run_times": ["r²SCAN response to a field in our DFT code, 4 runs (99 to 102 atoms): 28 to 30 s each on one H100."]}